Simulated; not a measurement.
{"material": "amorphous B₀.₆Sm₀.₄O₁.₅ on monolayer WSe₂", "family": "amorphous insulators on monolayer channels", "design": {"channel": "WSe2", "host": "B", "guest": "Sm", "share": 0.4, "nitrogen": 0}, "what": "one periodic stack of amorphous B₀.₆Sm₀.₄O₁.₅ and monolayer WSe₂, with two interfaces", "formula": "Sm22W12B32H8O85Se24", "method": "A stack is periodic, with one perfect trigonal prismatic sheet of 12 formula units between the two faces of a film of the insulator. The film was melted and quenched alone by the learned potential PET-MAD, with every mass set to 25 u, and four hydrogens on each face, which extra anions balance (two H₂O in an oxide). Restraints kept it within 21 Å, the anions apart, and each hydrogen on an anion near its face. That potential, with D3's dispersion, laid the sheet on the film and set the stack's height. Then r²SCAN+rVV10 relaxed its atoms for up to about eight steps at Γ, and r²SCAN at one other k-point lined up the sheet and the film's middle by the potentials at their atoms. The insulator's edges are medians over 6 cells of the glass alone, which PET-MAD quenched and r²SCAN relaxed. They are from PBE0 with 1/ε∞ of exact exchange, in one snapshot of PET-MAD's zero-point and 300 K vibrations. The sheet is cut from the 2H crystal, as r²SCAN+rVV10 relaxes that. Its edges are the free sheet's in HSE06, each moved as spin–orbit coupling moves r²SCAN's. The code is our DFT code, but for the crystal, the spin–orbit shifts and the glass's ε∞, which are VASP's.", "check_against_measurements": {"summary": "This method failed its check, against 20 barriers for holes by photoemission on MoS₂ and WS₂ of one or more layers. A change of insulator was 1.31 eV off (root mean square), where 0.5 was allowed and predicting no change gives 1.28. The values were 1.0 eV off, and the worst, one each of TiO₂ and ZnO, 2.5 eV. Three changes of channel on silica were 0.95 eV off, against 0.57. Six conduction edges by internal photoemission were from 0.4 eV too low to 1.4 eV too high. These figures are from before hydrogen was tethered to the anions in the melt. The channel's gap, which the barrier for electrons subtracts, is unchecked, as are the density, the permittivity and the bonds.", "properties": {}}, "known_limit": "Where our DFT code holds a lanthanide's 4f shell in the core, it uses pslibrary's PAW files with an added f projector. That projector was set by agreement with VASP, so a repeat in VASP isn't wholly independent.", "caveats": ["The barriers rest on the dipoles of the film's faces, which the potential and the assumed amount of hydrogen set, and the standard errors leave that out. The potential feels no long-range field, and nothing keeps a film unpolarised. So a stack's barriers are for the film's middle, between faces whose own can differ by 2 eV. An insulator that is grown on a sheet may meet it quite differently, and its screening of the sheet's gap isn't included.", "A stack has a gap if r²SCAN gives it over 0.3 eV at its one k-point. The others are averaged in, and the mean is unsound if they are the majority.", "The learned potential treated Sm as Y. DFT has Sm with its 4f shell in the core, so the edges leave out any 4f levels.", "By our own rule, a cell is partly crystallised if its cations' strongest Bragg peak is over half a perfect crystal's. Glassy ones have 0.15 to 0.4 of it, and some lie between.", "The hybrid's gaps of these glasses can miss those of real films by about 2 eV either way. Silica's is 9.9 eV against a measured 8.9 (Afanas'ev and Stesmans, 2000).", "The quick quench leaves defects in some films, such as molecules of water, or silicon with under four anions."], "this_stack": {"electron_barrier_ev": 1.817, "hole_barrier_ev": 3.662, "r2scan_gap_at_one_k_point_ev": 2.285}, "mean_of_all_stacks": {"electron_barrier_ev": 2.225, "hole_barrier_ev": 3.255, "percent_with_a_gap": 100.0}, "partly_crystallised": false, "strongest_bragg_peak_of_the_cations": 0.159, "closest_pair_across_without_hydrogen": {"atoms": "Se–B", "angstrom": 2.96}, "hydrogens_on_no_anion": 0, "oxygens_with_two_or_more_hydrogens": 2, "quench_ps": 13.8, "structure_from_learned_potential": {"lattice_angstrom": [[11.424, 0.0, 0.0], [-5.712, 9.894, 0.0], [0.0, 0.0, 27.617]], "sites_fractional": [["W", 0.1545, 0.6649, 0.0668], ["Se", 0.8231, 0.3339, 0.0053], ["Se", 0.8214, 0.3324, 0.1259], ["W", 0.3215, 0.0003, 0.0659], ["Se", 0.9894, 0.6673, 0.0068], ["Se", 0.9881, 0.6662, 0.1267], ["W", 0.1549, 0.1668, 0.0662], ["Se", 0.8227, 0.8334, 0.0058], ["Se", 0.8212, 0.8332, 0.1264], ["W", 0.3217, 0.4995, 0.0657], ["Se", 0.9885, 0.1664, 0.0056], ["Se", 0.9885, 0.1666, 0.1264], ["W", 0.49, 0.8333, 0.066], ["Se", 0.1551, 0.5001, 0.0057], ["Se", 0.1556, 0.4988, 0.1264], ["W", 0.4891, 0.3343, 0.065], ["Se", 0.154, 0.0002, 0.0064], ["Se", 0.156, 0.0006, 0.1267], ["W", 0.6556, 0.6664, 0.0658], ["Se", 0.3212, 0.3327, 0.0052], ["Se", 0.323, 0.3335, 0.1259], ["W", 0.822, 0.0001, 0.0659], ["Se", 0.4892, 0.6666, 0.0057], ["Se", 0.4885, 0.666, 0.126], ["W", 0.656, 0.1665, 0.0652], ["Se", 0.3212, 0.8309, 0.0074], ["Se", 0.3226, 0.834, 0.1261], ["W", 0.8217, 0.4995, 0.0661], ["Se", 0.4883, 0.1657, 0.005], ["Se", 0.4893, 0.1682, 0.1245], ["W", 0.9886, 0.8339, 0.0666], ["Se", 0.657, 0.5006, 0.0053], ["Se", 0.6546, 0.4998, 0.1263], ["W", 0.9889, 0.3331, 0.0659], ["Se", 0.6559, 0.9991, 0.0053], ["Se", 0.6554, 0.0006, 0.126], ["B", 0.0154, 0.0862, 0.4038], ["B", 0.8757, 0.1494, 0.853], ["Sm", 0.5442, 0.2644, 0.6501], ["O", 0.2865, 0.6947, 0.2386], ["O", 0.9351, 0.8761, 0.3403], ["Sm", 0.1134, 0.8149, 0.8425], ["Sm", 0.9113, 0.5104, 0.6181], ["O", 0.6896, 0.4143, 0.5878], ["O", 0.5057, 0.3997, 0.8089], ["B", 0.6097, 0.448, 0.5622], ["B", 0.3204, 0.6614, 0.3659], ["O", 0.6384, 0.2875, 0.4344], ["O", 0.6315, 0.8394, 0.3198], ["O", 0.2901, 0.7024, 0.3227], ["Sm", 0.8944, 0.4382, 0.8368], ["Sm", 0.1927, 0.9504, 0.5133], ["O", 0.375, 0.6973, 0.6642], ["O", 0.7612, 0.794, 0.5753], ["O", 0.5002, 0.7154, 0.2518], ["O", 0.172, 0.3456, 0.497], ["O", 0.4562, 0.7203, 0.3775], ["O", 0.0546, 0.8621, 0.7727], ["O", 0.0165, 0.3017, 0.6618], ["O", 0.5989, 0.7663, 0.5141], ["Sm", 0.5044, 0.794, 0.7321], ["B", 0.2013, 0.6753, 0.7906], ["Sm", 0.4766, 0.5648, 0.6434], ["O", 0.0514, 0.1914, 0.4349], ["Sm", 0.5136, 0.856, 0.8477], ["O", 0.1357, 0.7307, 0.5056], ["B", 0.7111, 0.1898, 0.5833], ["O", 0.1348, 0.6005, 0.6154], ["O", 0.0997, 0.0952, 0.3667], ["O", 0.2276, 0.919, 0.9122], ["B", 0.8234, 0.0331, 0.6907], ["O", 0.8539, 0.2509, 0.8659], ["Sm", 0.7681, 0.3765, 0.5012], ["O", 0.5248, 0.7115, 0.7991], ["B", 0.637, 0.7779, 0.5636], ["B", 0.7707, 0.8911, 0.862], ["O", 0.494, 0.4406, 0.5814], ["O", 0.593, 0.4745, 0.6832], ["O", 0.2819, 0.4096, 0.6649], ["B", 0.3951, 0.1514, 0.4691], ["O", 0.2571, 0.6492, 0.752], ["O", 0.6612, 0.3499, 0.3326], ["O", 0.059, 0.6283, 0.7924], ["B", 0.2422, 0.0195, 0.6205], ["B", 0.9011, 0.2217, 0.6372], ["O", 0.9905, 0.8537, 0.5723], ["O", 0.2035, 0.181, 0.7415], ["O", 0.216, 0.0575, 0.8319], ["O", 0.6025, 0.6761, 0.7057], ["O", 0.3567, 0.689, 0.5231], ["Sm", 0.7295, 0.5714, 0.3392], ["O", 0.4298, 0.2772, 0.4436], ["O", 0.4634, 0.9546, 0.9098], ["O", 0.227, 0.5719, 0.396], ["B", 0.063, 0.9872, 0.3352], ["B", 0.8674, 0.8052, 0.5469], ["B", 0.1162, 0.2158, 0.4785], ["O", 0.1416, 0.986, 0.2995], ["O", 0.7491, 0.3284, 0.6874], ["O", 0.4358, 0.56, 0.482], ["B", 0.8595, 0.8619, 0.381], ["O", 0.9896, 0.5032, 0.4777], ["O", 0.8574, 0.3472, 0.7621], ["Sm", 0.1749, 0.521, 0.6836], ["O", 0.9454, 0.7218, 0.6467], ["O", 0.9874, 0.1642, 0.8315], ["O", 0.689, 0.1733, 0.3097], ["O", 0.3011, 0.9566, 0.2566], ["O", 0.6392, 0.6449, 0.2899], ["Sm", 0.0198, 0.0353, 0.784], ["O", 0.967, 0.5148, 0.6991], ["O", 0.7168, 0.1952, 0.5345], ["B", 0.0098, 0.8381, 0.6217], ["O", 0.3145, 0.1535, 0.6292], ["O", 0.3433, 0.0318, 0.4477], ["O", 0.7252, 0.4762, 0.8395], ["Sm", 0.6693, 0.6529, 0.4622], ["O", 0.5228, 0.9545, 0.7826], ["B", 0.346, 0.9374, 0.9136], ["B", 0.4587, 0.6719, 0.5075], ["O", 0.0813, 0.5621, 0.2781], ["O", 0.5418, 0.7522, 0.5961], ["Sm", 0.6473, 0.1485, 0.7498], ["O", 0.7447, 0.6143, 0.7483], ["O", 0.2731, 0.7588, 0.829], ["O", 0.3929, 0.1638, 0.5184], ["O", 0.986, 0.6255, 0.8851], ["B", 0.2138, 0.6513, 0.2812], ["O", 0.5119, 0.1295, 0.2296], ["Sm", 0.5367, 0.1214, 0.3726], ["O", 0.3616, 0.065, 0.3334], ["B", 0.567, 0.3534, 0.429], ["Sm", 0.6468, 0.6341, 0.8261], ["O", 0.7599, 0.7385, 0.3931], ["O", 0.924, 0.6034, 0.322], ["O", 0.4932, 0.5241, 0.8929], ["O", 0.8074, 0.0597, 0.2667], ["O", 0.269, 0.9381, 0.5911], ["O", 0.5755, 0.9602, 0.3773], ["O", 0.7053, 0.995, 0.7143], ["O", 0.8934, 0.9715, 0.4105], ["O", 0.4752, 0.1531, 0.7177], ["O", 0.6282, 0.4711, 0.5126], ["B", 0.591, 0.7284, 0.2876], ["O", 0.8556, 0.8642, 0.8355], ["B", 0.6477, 0.5857, 0.7131], ["B", 0.4303, 0.9972, 0.2426], ["O", 0.8367, 0.0834, 0.6427], ["O", 0.4845, 0.9132, 0.2398], ["Sm", 0.1968, 0.5417, 0.4691], ["O", 0.7653, 0.0122, 0.8611], ["O", 0.862, 0.7801, 0.5], ["O", 0.9347, 0.036, 0.7102], ["O", 0.6181, 0.4808, 0.4128], ["O", 0.6601, 0.787, 0.8837], ["Sm", 0.9552, 0.6936, 0.7296], ["O", 0.1526, 0.1317, 0.5006], ["B", 0.8575, 0.3948, 0.7169], ["Sm", 0.3295, 0.766, 0.5969], ["O", 0.5898, 0.2473, 0.8099], ["O", 0.9182, 0.5747, 0.5432], ["B", 0.956, 0.5239, 0.2972], ["B", 0.2723, 0.0073, 0.298], ["B", 0.4244, 0.7755, 0.2447], ["Sm", 0.3781, 0.1952, 0.776], ["O", 0.8606, 0.3895, 0.2857], ["Sm", 0.1448, 0.1901, 0.671], ["B", 0.0172, 0.6113, 0.5093], ["O", 0.6035, 0.134, 0.6122], ["B", 0.5549, 0.8449, 0.3582], ["B", 0.6089, 0.3729, 0.82], ["O", 0.8491, 0.2766, 0.6046], ["Sm", 0.3641, 0.3425, 0.515], ["O", 0.1117, 0.9568, 0.6432], ["B", 0.7394, 0.3122, 0.3083], ["H", 0.6027, 0.1486, 0.2236], ["H", 0.9018, 0.0959, 0.2734], ["H", 0.7432, 0.1373, 0.2939], ["H", 0.757, 0.9784, 0.2867], ["H", 0.4993, 0.5669, 0.9237], ["H", 0.2323, 0.0918, 0.8645], ["H", 0.4259, 0.4302, 0.8951], ["H", 0.9664, 0.6259, 0.919]]}, "structure_after_r2scan": {"lattice_angstrom": [[11.424, 0.0, 0.0], [-5.712, 9.894, 0.0], [0.0, 0.0, 27.617]], "sites_fractional": [["W", 0.1037, 0.6644, 0.0735], ["Se", 0.7709, 0.3329, 0.012], ["Se", 0.7703, 0.332, 0.1334], ["W", 0.27, 0.9996, 0.0723], ["Se", 0.9378, 0.6664, 0.0134], ["Se", 0.9369, 0.6654, 0.1338], ["W", 0.1038, 0.1658, 0.0727], ["Se", 0.7715, 0.8328, 0.0122], ["Se", 0.77, 0.8319, 0.1336], ["W", 0.27, 0.4991, 0.0722], ["Se", 0.9375, 0.1659, 0.012], ["Se", 0.938, 0.1664, 0.1334], ["W", 0.4387, 0.833, 0.0727], ["Se", 0.1029, 0.4989, 0.0121], ["Se", 0.104, 0.4979, 0.1335], ["W", 0.4373, 0.3327, 0.0722], ["Se", 0.1025, 0.9989, 0.0123], ["Se", 0.1046, 0.9999, 0.1335], ["W", 0.6045, 0.6659, 0.0724], ["Se", 0.2701, 0.3322, 0.0118], ["Se", 0.2711, 0.3331, 0.1328], ["W", 0.7723, 0.9994, 0.0729], ["Se", 0.4377, 0.6666, 0.0118], ["Se", 0.4372, 0.6651, 0.1324], ["W", 0.6043, 0.1663, 0.0725], ["Se", 0.2701, 0.83, 0.0137], ["Se", 0.2715, 0.8344, 0.1329], ["W", 0.7703, 0.4987, 0.0729], ["Se", 0.4374, 0.1656, 0.0118], ["Se", 0.4367, 0.1663, 0.1326], ["W", 0.9373, 0.833, 0.0733], ["Se", 0.6048, 0.4994, 0.012], ["Se", 0.6033, 0.4988, 0.1332], ["W", 0.9373, 0.3324, 0.0727], ["Se", 0.6066, 0.9998, 0.0127], ["Se", 0.6058, 0.0001, 0.1326], ["B", 0.0123, 0.0689, 0.4023], ["B", 0.8585, 0.1535, 0.8518], ["Sm", 0.5679, 0.2674, 0.6493], ["O", 0.27, 0.6908, 0.2275], ["O", 0.9484, 0.8829, 0.3293], ["Sm", 0.1024, 0.8507, 0.8525], ["Sm", 0.9295, 0.5153, 0.6194], ["O", 0.7104, 0.4055, 0.5816], ["O", 0.4926, 0.3741, 0.7999], ["B", 0.636, 0.451, 0.5581], ["B", 0.2607, 0.6147, 0.3537], ["O", 0.6676, 0.2825, 0.4356], ["O", 0.5798, 0.7866, 0.322], ["O", 0.2582, 0.6699, 0.31], ["Sm", 0.8944, 0.4556, 0.8436], ["Sm", 0.2054, 0.9504, 0.5101], ["O", 0.4071, 0.7104, 0.6639], ["O", 0.792, 0.7989, 0.571], ["O", 0.4661, 0.6831, 0.2485], ["O", 0.202, 0.3577, 0.4799], ["O", 0.3897, 0.6686, 0.3757], ["O", 0.1342, 0.9261, 0.7721], ["O", 0.0326, 0.3178, 0.6563], ["O", 0.6347, 0.7793, 0.5103], ["Sm", 0.5143, 0.8063, 0.7365], ["B", 0.213, 0.7232, 0.7941], ["Sm", 0.5136, 0.5806, 0.6442], ["O", 0.0375, 0.1658, 0.4357], ["Sm", 0.5238, 0.8574, 0.8567], ["O", 0.1627, 0.7313, 0.4993], ["B", 0.7183, 0.1727, 0.581], ["O", 0.1635, 0.619, 0.616], ["O", 0.1098, 0.0831, 0.3696], ["O", 0.2427, 0.9586, 0.9166], ["B", 0.8454, 0.0373, 0.6878], ["O", 0.8314, 0.2474, 0.8694], ["Sm", 0.7971, 0.3643, 0.5031], ["O", 0.4823, 0.6921, 0.8031], ["B", 0.6695, 0.7881, 0.5596], ["B", 0.805, 0.9035, 0.8613], ["O", 0.5249, 0.4501, 0.5786], ["O", 0.6557, 0.5068, 0.677], ["O", 0.3081, 0.4244, 0.6597], ["B", 0.4244, 0.1544, 0.4689], ["O", 0.2608, 0.7112, 0.7493], ["O", 0.6552, 0.3097, 0.3331], ["O", 0.0691, 0.6626, 0.7994], ["B", 0.267, 0.0213, 0.6196], ["B", 0.9165, 0.2303, 0.6334], ["O", 0.0245, 0.8792, 0.5741], ["O", 0.2314, 0.2039, 0.7373], ["O", 0.215, 0.1005, 0.8408], ["O", 0.6106, 0.6581, 0.721], ["O", 0.3928, 0.7011, 0.5186], ["Sm", 0.7125, 0.5356, 0.3295], ["O", 0.4603, 0.275, 0.44], ["O", 0.4651, 0.9637, 0.9161], ["O", 0.1566, 0.5241, 0.3796], ["B", 0.0791, 0.9921, 0.3315], ["B", 0.9067, 0.8259, 0.5452], ["B", 0.1356, 0.2201, 0.4707], ["O", 0.1653, 0.0045, 0.2962], ["O", 0.7831, 0.3419, 0.6855], ["O", 0.4755, 0.5813, 0.4725], ["B", 0.8659, 0.8526, 0.369], ["O", 0.0242, 0.4955, 0.4821], ["O", 0.8684, 0.3831, 0.7657], ["Sm", 0.2001, 0.5391, 0.685], ["O", 0.9566, 0.7265, 0.6432], ["O", 0.9456, 0.1797, 0.8143], ["O", 0.7169, 0.1463, 0.3267], ["O", 0.328, 0.9841, 0.2508], ["O", 0.604, 0.6092, 0.2856], ["Sm", 0.0424, 0.0742, 0.7833], ["O", 0.9933, 0.5361, 0.7014], ["O", 0.7151, 0.1626, 0.5326], ["B", 0.0353, 0.8446, 0.6219], ["O", 0.3333, 0.1563, 0.6263], ["O", 0.3752, 0.0322, 0.4487], ["O", 0.7036, 0.4615, 0.8395], ["Sm", 0.7168, 0.6681, 0.4578], ["O", 0.5627, 0.9683, 0.7908], ["B", 0.3542, 0.9613, 0.9177], ["B", 0.4947, 0.6877, 0.5013], ["O", 0.06, 0.5292, 0.2606], ["O", 0.5777, 0.7668, 0.5931], ["Sm", 0.6852, 0.1624, 0.7538], ["O", 0.797, 0.6384, 0.7463], ["O", 0.2864, 0.8, 0.8326], ["O", 0.4175, 0.1713, 0.5171], ["O", 0.968, 0.6469, 0.8914], ["B", 0.189, 0.6271, 0.2666], ["O", 0.5589, 0.1278, 0.2334], ["Sm", 0.5357, 0.0856, 0.3807], ["O", 0.3634, 0.0274, 0.335], ["B", 0.5998, 0.3504, 0.4276], ["Sm", 0.6193, 0.6091, 0.812], ["O", 0.7748, 0.7245, 0.3801], ["O", 0.9088, 0.5766, 0.3046], ["O", 0.4982, 0.53, 0.8922], ["O", 0.8054, 0.0287, 0.2707], ["O", 0.2932, 0.9459, 0.5875], ["O", 0.5461, 0.9004, 0.3883], ["O", 0.7305, 0.9963, 0.7137], ["O", 0.887, 0.9537, 0.4018], ["O", 0.5016, 0.1403, 0.7149], ["O", 0.6574, 0.4787, 0.509], ["B", 0.5499, 0.688, 0.2855], ["O", 0.92, 0.9095, 0.8435], ["B", 0.6929, 0.5996, 0.7139], ["B", 0.4531, 0.0003, 0.2418], ["O", 0.8549, 0.0931, 0.6411], ["O", 0.481, 0.8962, 0.2401], ["Sm", 0.2335, 0.5629, 0.4537], ["O", 0.7855, 0.0158, 0.8695], ["O", 0.9196, 0.8131, 0.4979], ["O", 0.9584, 0.0368, 0.7041], ["O", 0.6519, 0.478, 0.4115], ["O", 0.6894, 0.7831, 0.869], ["Sm", 0.0203, 0.7428, 0.7279], ["O", 0.1796, 0.1461, 0.4957], ["B", 0.8796, 0.4207, 0.7187], ["Sm", 0.3673, 0.7842, 0.5932], ["O", 0.5828, 0.2297, 0.8115], ["O", 0.9484, 0.5859, 0.541], ["B", 0.9401, 0.4893, 0.2849], ["B", 0.2889, 0.0077, 0.2955], ["B", 0.4059, 0.7583, 0.2399], ["Sm", 0.3659, 0.141, 0.7741], ["O", 0.8528, 0.3497, 0.2848], ["Sm", 0.1674, 0.2009, 0.6652], ["B", 0.0478, 0.6105, 0.5084], ["O", 0.6163, 0.1215, 0.6128], ["B", 0.5082, 0.791, 0.3614], ["B", 0.5942, 0.3535, 0.8178], ["O", 0.8586, 0.274, 0.5985], ["Sm", 0.3924, 0.3572, 0.5083], ["O", 0.144, 0.9488, 0.6474], ["B", 0.7424, 0.2755, 0.3138], ["H", 0.6414, 0.1258, 0.2273], ["H", 0.8921, 0.0391, 0.2628], ["H", 0.7726, 0.1153, 0.3093], ["H", 0.7484, 0.9369, 0.2821], ["H", 0.5586, 0.5876, 0.9174], ["H", 0.2366, 0.1497, 0.8708], ["H", 0.4615, 0.4387, 0.9037], ["H", 0.9378, 0.6437, 0.9243]]}, "definitions": "The barrier for holes is the channel's valence edge less the insulator's, and that for electrons is the insulator's conduction edge less the channel's. By our own rule, the glass's valence edge passes over one filled level for every 20 anions, which in oxides usually puts it 0.2 to 0.7 eV under the highest, and with nitrogen can put it further. Its conduction edge passes over up to as many empty levels that are spread over fewer than ten atoms.", "run_times": ["r²SCAN and HSE06 on the channel in our DFT code, 2 runs (3 to 12 atoms): 24 to 45 s each on 16 vCPUs (AMD EPYC, Intel Xeon).", "melt, quench and vibrations of the glass with PET-MAD, 6 runs (115 atoms): 2,542 to 2,805 s each on 4 vCPUs (AMD EPYC).", "r²SCAN relaxation of the glass in our DFT code, 6 runs (115 atoms): 253 to 701 s each on 16 vCPUs (AMD EPYC, Intel Xeon).", "levels of the glass in our DFT code, once with HSE06 and twice with dielectric-dependent PBE0, 6 runs (115 atoms): 222 to 507 s each on 16 vCPUs (AMD EPYC, Intel Xeon).", "melt and quench of the film with PET-MAD, 16 runs (147 atoms): 1,626 to 2,981 s each on 4 vCPUs (AMD EPYC).", "relaxation of the sheet on the film with PET-MAD and D3, 16 runs (183 atoms): 457 to 768 s each on 4 vCPUs (AMD EPYC).", "r²SCAN+rVV10 relaxation of the stack in our DFT code, 16 runs (183 atoms): 88 to 187 s each on 16 vCPUs (AMD EPYC, Intel Xeon)."]}